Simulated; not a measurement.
{"formula": "MgNiRh2", "space_group": "P4/mmm", "property": "relaxed structure and formation energy", "method": {"name": "r²SCAN", "program": "dft", "known_error": "On magnetic metals in our tests, it missed measured formation enthalpies by 0.08 eV per atom and volumes by 2% on average. Its competing phases and elements may have used any of our builds. Put on one zero, their energies agreed within 0.13 meV per atom in nine of ten, but about one magnetic run in fifty ended in another state."}, "notes": ["A learned potential took the relaxation's first steps, and DFT finished it. No distortion of lower symmetry was looked for, except any that an order of spins or orbitals brings, so the crystal may be unstable against one.", "The hull is built from a list of measured and predicted phases of these elements, in the same method. Most of those were relaxed by a learned potential and then loosely by DFT, which in a few left the potential's cell as it was.", "In our tests the cohesive energies of 22 transition metals missed by 0.4 eV per atom on average, and a compound carries its elements' errors in proportion.", "The states at the Fermi level are averaged over about 0.1 eV.", "The formation energy is relative to hcp Mg, ferromagnetic fcc Ni and fcc Rh.", "r²SCAN can give a metal moments that are too large, or that the real one lacks, and can choose the wrong order."], "values": {"formation_energy_eV_per_atom": -0.18, "energy_above_hull_meV_per_atom": 70, "cohesive_energy_eV_per_atom": 4.49, "band_gap_eV": 0.0, "states_at_fermi_level_per_eV_per_atom": 0.57, "unenhanced_sommerfeld_coefficient_mJ_per_K2_per_mol_of_atoms": 1.33, "density_g_per_cm3": 9.0, "volume_Å3_per_atom": 13.32, "magnetic_order": "antiferromagnetic", "kind_of_order_is_decided_in_this_method": true, "net_moment_μB_per_formula_unit": 0.0, "dimensions_of_bonding": 3, "is_polar": false, "nearest_neighbours_Å": {"Mg–Rh": 2.59, "Ni–Rh": 2.59}, "neighbours": {"Mg": "8 Rh at 2.59 Å and 4 Ni at 2.95 Å", "Ni": "8 Rh at 2.59 Å and 4 Mg at 2.95 Å", "Rh": "4 Mg at 2.59 Å, 4 Ni at 2.59 Å and 6 Rh (4 at 2.95 and 2 at 3.06 Å)"}, "shortest_distances_of_other_pairs_Å": {"Mg–Mg": 3.06, "Ni–Ni": 3.06}, "lowest_mixture_of_other_formulas": [{"formula": "MgRh3", "space_group": "Imm2", "share_of_atoms": 0.5, "formation_energy_eV_per_atom": -0.267, "structure_is_from": "the Materials Project"}, {"formula": "MgRh", "space_group": "Pm-3m", "share_of_atoms": 0.25, "formation_energy_eV_per_atom": -0.467, "structure_is_from": "the Materials Project"}, {"formula": "Ni", "share_of_atoms": 0.25}], "energy_above_that_mixture_meV_per_atom": 70}, "structure": {"cell": {"a": 4.177, "c": 3.055}, "sites": [["Mg", "1a", 0, 0, 0], ["Ni", "1c", 0.5, 0.5, 0], ["Rh", "2e", 0, 0.5, 0.5]], "relaxed_in": "r²SCAN", "before_relaxation": {"source": "a calculated one from the Alexandria database", "space_group": "P4/mmm", "cell": {"a": 4.11, "c": 3.251}, "sites": [["Mg", "1a", 0, 0, 0], ["Ni", "1c", 0.5, 0.5, 0], ["Rh", "2e", 0, 0.5, 0.5]]}}, "notes_on_the_results": {"notes": ["Another structure of this formula, one built by analogy with a form of MgFeRh₂, in space group Fm-3m, lies 10 meV per atom above the crystal."]}, "run_times": {"relaxation_and_ground_state": ["The learned potential PET-OMat, first guess at the structure, which DFT may not use (4 atoms): 7 s on 4 vCPUs (AMD EPYC).", "r²SCAN single point, 21 runs: from 4 s (4 atoms, 576 k-points, light settings) to 26 s (8 atoms, 784 k-points, spin-polarised) on 4 vCPUs (AMD EPYC), summing to 3.9 min.", "r²SCAN single point (8 atoms, 2,028 k-points, spin-polarised): 14 s on 16 vCPUs (AMD EPYC).", "r²SCAN relaxation, 3 runs (4 atoms, 686 k-points, spin-polarised, 5 steps): 14 to 19 s each on 4 vCPUs (AMD EPYC), summing to 52 s.", "r²SCAN relaxation, 6 runs: from 12 s (4 atoms, 4,056 k-points, 6 steps) to 23 s (4 atoms, 3,872 k-points, spin-polarised, 5 steps) on 16 vCPUs (AMD EPYC), summing to 99 s.", "r²SCAN single point with band energies (8 atoms, 2,028 k-points, bands at 207 k-points, spin-polarised): 22 s on 16 vCPUs (AMD EPYC).", "Together these used 56 vCPU-minutes."]}}